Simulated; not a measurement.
{"formula": "AgInTeS", "space_group": "Cc", "property": "point defect", "of": {"defect": "Te vacancy"}, "method": {"name": "DD-RSH-CAM supercell at one k-point, with the atoms held where r²SCAN+rVV10 left them after a search in PBEsol, and corrected for its size", "program": "VASP 6.6.1, with our DFT code for the band gap and the permittivities, and pydefect 0.10.1 for the correction", "known_error": "Seven anion vacancies' levels were 0.2 eV from measured ones on average."}, "notes": ["Charges from +2 to −2 were calculated, in a supercell of 48 atoms whose images lie 11.4 Å apart. There, at one mean-value k-point, away from Γ, VASP relaxed 14 defect structures with PBEsol, and then, with r²SCAN+rVV10, the best at each charge that the defect held. A relaxation stops, often at its first step in the second functional, once it is predicted to gain under 4 meV more in the first or 8 meV in the second, and that gain is counted. One that runs out of steps may have up to 50 meV left. The size correction (after Kumagai and Oba) uses a static permittivity of 10.8 to 12.1 by axis.", "VASP then ran DD-RSH-CAM on six of the defect's structures and on the perfect cell, with the atoms held. Those are the states that were stable in r²SCAN or might become so, and the hybrid hasn't tested any other charge. The valence-band top is the perfect cell's highest level, moved by r²SCAN's step from its k-point to the true top, and the gap of 1.4 eV is DD-RSH-CAM's by our DFT code. These values leave out spin–orbit coupling, which narrows the ground state's gap by 0.05 eV. DD-RSH-CAM's share of exact exchange falls from 100% at short range to 12% at long range, which is the inverse of the crystal's electronic permittivity, and is half way between at 0.4 Å.", "Only the nearest neighbours are listed, so longer bonds may be left out.", "The remaining notes are on the crystal's structure and ground state.", "r²SCAN+rVV10 puts Cu's and Ag's filled d levels too high, so such a compound's gap is typically 0.6 to 1.1 eV too narrow, and can close."], "structure": {"cell": {"a": 8.691, "b": 8.729, "c": 7.32, "beta": 124.99}, "sites": [["Ag", "4a", 0, 0.1568, 0], ["In", "4a", 0.0345, 0.3861, 0.5001], ["Te", "4a", 0.1433, 0.1172, 0.7469], ["S", "4a", 0.1464, 0.3856, 0.2531]], "relaxed_in": "r²SCAN+rVV10", "starting_structure": "a calculated one from the Open Quantum Materials Database"}, "values": {"host_band_gap_eV": 1.44, "stable_charges": [2, 0], "transition_levels": [{"charges": "+2/0", "above_valence_band_eV": 0.42, "below_conduction_band_eV": 1.01}]}, "ground_state": {"method": "r²SCAN+rVV10", "program": "our DFT code", "energy_above_hull_meV_per_atom": 34, "magnetic_order": "none"}, "repeats": [{"of": "the study of a defect in DD-RSH-CAM", "report": ["Our DFT code repeated one DD-RSH-CAM run for each charge that counts, on the structure that was picked from VASP's runs, with its own PAW files. Counting from the valence-band top, it has (+2/0) at 0.38 eV (0.42 eV). VASP's values are in brackets. The gap, the step from the supercell's k-point to the true valence-band top and the permittivity weren't repeated. Our DFT code's orbitals weren't examined, so VASP's runs decide which states count.", "VASP finds no acceptor level, and the states that our DFT code repeated give none."], "run_times": {"this_calculation": ["Our DFT code, DD-RSH-CAM single point, 6 runs (1 k-point): from 4.3 min (48 atoms) to 22 min (47 atoms, spin-polarised, charged cell) on 16 vCPUs, summing to 66 min.", "pydefect, finite-size charge corrections, 4 runs: 2 s each on 4 vCPUs (Intel Xeon), summing to 8 s.", "Our DFT code, r²SCAN+rVV10 single point with band energies (8 atoms, 80 k-points, bands at 26 k-points): 20 s on 4 vCPUs (Intel Xeon).", "Together these used 18 vCPU-hours."]}}], "notes_on_the_results": {"notes": ["As the Fermi level rises through the gap, the defect's charge goes from +2 to 0. (+2/0) lies 0.42 eV above the valence-band top and 1.01 eV below the conduction-band bottom. It takes more than one electron at once (negative U), and there the charge +1 lies 0.83 eV higher. No negative state was found to be stable in the gap (though the crossing (0/−1) lies only 0.37 eV inside the conduction band).", "Counting from the valence-band top, the study from r²SCAN+rVV10's energies, in HSE06's gap of 1.2 eV, has (+2/0) at 0.18 eV. That puts (+2/0) 0.97 eV below HSE06's conduction-band bottom.", "At a charge of +2, one In atom nearby moves 1.0 Å away from the site, and then has 2 S at 2.44 Å and 1 Te at 2.72 Å, while one other In atom moves 0.9 Å away from the site. At a charge of 0, its 2 nearest Ag (at first 2.78 to 2.82 Å away) move about 0.5 Å outwards, and its 2 nearest In (at first 2.78 Å away) move about 0.55 Å inwards."]}, "run_times": {"this_property": ["Our DFT code, r²SCAN DFPT permittivity and Born charges with their ground state (8 atoms, 180 k-points, further k-points of its own for the field's response): 2.2 min on 16 vCPUs (AMD EPYC).", "Our DFT code, RPA@r²SCAN dielectric matrix at one q-point with its ground state (8 atoms, 4 k-points, 949 empty bands, 150 eV screening cutoff): 39 s on 16 vCPUs (Intel Xeon).", "Our DFT code, DD-RSH-CAM single point (8 atoms, 75 k-points): 1.7 min on 16 vCPUs (AMD EPYC).", "Our DFT code, DD-RSH-CAM's screened stand-in single point with band energies (8 atoms, 75 k-points, bands at 1 k-point): 1.9 min on 16 vCPUs (AMD EPYC).", "Our DFT code, r²SCAN single point, 2 runs (8 atoms): 7 s (45 k-points) and 15 s (180 k-points) on 4 vCPUs (AMD EPYC).", "Our DFT code, r²SCAN single point with band energies (8 atoms, 5×5×5 k-mesh, bands at 171 k-points): 21 s on 16 vCPUs (AMD EPYC).", "Our DFT code, r²SCAN single point with band energies (8 atoms, 5×5×5 k-mesh, bands at 5 k-points): 23 s on 4 vCPUs (AMD EPYC).", "Our DFT code, HSE06 single point with band energies (8 atoms, 75 k-points, bands at 1 k-point): 2.2 min on 16 vCPUs (AMD EPYC).", "Our DFT code, HSE06 single point (8 atoms, 75 k-points): 1.8 min on 16 vCPUs (AMD EPYC).", "Our DFT code, r²SCAN single point with band energies (8 atoms, 80 k-points, bands at 4 k-points): 12 s on 4 vCPUs (AMD EPYC).", "Our DFT code, r²SCAN DFPT Γ-point phonons, permittivity and Born charges with their ground state (8 atoms, 180 k-points, further k-points of its own for the field's response): 2.6 min on 16 vCPUs (AMD EPYC).", "pydefect, finite-size charge corrections, 23 runs: 2 to 3 s each on 4 vCPUs, summing to 54 s.", "Its runs, timed or not, include those on the perfect crystal, and the semilocal search for the defect's structures."]}}